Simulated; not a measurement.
{"series": "AlCl3* → AlCl2* + Cl* on IrAl(110)", "what_changes": "the layer that covers the face", "about": "These values are gathered from the members' own records, and the series may have further members that aren't given here. A pair of members is compared in the methods that have both. The methods disagree on it if two put it in opposite orders, each by more than any stated margin, and it's otherwise too close to tell if one is within that margin. Signs are counted likewise. A percentage is null where the mean size is within the margin. Agreement between methods doesn't show that they're right.", "quantities": [{"quantity": "the top above the free molecule, in eV", "methods_and_checks": ["Plane-wave PAW DFT. rev-vdW-DF2 made the structures and vibrations, from starts that learned potentials proposed, and r²SCAN+rVV10, optB88-vdW and RPBE are single points on those structures. optB88-vdW is close kin to rev-vdW-DF2, so their agreement shows little. RPBE has no dispersion, so it binds large fragments too weakly, to the slab and to each other. A star marks what is adsorbed. Energies are electronic, with no zero-point energy unless they say so. PET-MAD ran with D3 dispersion. A covered cell keeps its whole layer, and no barrier to getting through that is counted. Against 15 barriers of small molecules on Ru, Rh, Ir and NiAl, derived from measurements (three are those of functionals that match molecular beams, one of them RPBE), the mean absolute error was 0.41 eV (46% of the mean size) in rev-vdW-DF2, 0.50 (55%) in r²SCAN+rVV10, 0.35 (39%) in optB88-vdW and 0.16 (18%) in RPBE. On average rev-vdW-DF2 put the 7 from the gas 0.56 eV (77%) too low, the 5 splittings on the surface 0.29 eV (31%) too low and the 3 recombinations 0.28 eV (22%) too high. In rev-vdW-DF2, 29 differences between them of over 0.2 eV (0.87 on average) were 58% off, and 86% had the right sign. So rev-vdW-DF2 missed our pass mark (0.2 eV and 25%, with differences under 50% off and 85% right in sign). RPBE met it. Trends between faces are barely tested. No measured case had a halogen, a precursor or a large ligand, or was on Mo or a silicide. That check is of clean faces. Among spectators only two values were checked, water's binding among O on Ru and CO's barrier to burning among O on Rh (with 0.44 of a layer, against the measured 0.5), and the mean absolute error was 0.18 eV (20% of the mean size) in rev-vdW-DF2, 0.33 (37%) in r²SCAN+rVV10, 0.18 (21%) in optB88-vdW and 0.27 (30%) in RPBE. These are too few for a pass."], "members": [{"member": "none", "note": "The saddle's mode hardly changes the reacting Al–Cl distance, so it's mainly another motion, such as a turn, a slide or an approach to the slab.", "rev-vdW-DF2": -1.82, "r²SCAN+rVV10": -2.14, "optB88-vdW": -1.75, "RPBE": -0.72}, {"member": "CH2CHCH2*, 3 in the cell, or 2.9 a nm²", "note": "Its own record lists doubts.", "rev-vdW-DF2": -1.98, "r²SCAN+rVV10": -2.25, "optB88-vdW": -1.99, "RPBE": -0.41}, {"member": "PF3*, 3 in the cell, or 2.9 a nm²", "rev-vdW-DF2": -1.73, "r²SCAN+rVV10": -2.03, "optB88-vdW": -1.78, "RPBE": -0.23}, {"member": "Al*, 4 in the cell, or 3.9 a nm²", "note": "Its own record lists doubts.", "r²SCAN+rVV10": -1.59, "optB88-vdW": -1.49, "RPBE": -0.89}, {"member": "Cl*, 8 in the cell, or 7.8 a nm²", "note": "On the lowest proposed path DFT couldn't converge this step's saddle, so the barrier is only an estimate, which may be too high or too low. Its own record lists doubts. ", "rev-vdW-DF2": 1.22, "r²SCAN+rVV10": 0.95, "optB88-vdW": 1.38, "RPBE": 3.04}, {"member": "F*, 10 in the cell, or 9.8 a nm²", "note": "Its own record lists doubts. ", "rev-vdW-DF2": -2.23, "r²SCAN+rVV10": -2.52, "optB88-vdW": -2.28, "RPBE": -0.79}, {"member": "Ir*, 16 in the cell, or 15.6 a nm²", "note": "Its own record lists doubts.", "rev-vdW-DF2": -2.02, "r²SCAN+rVV10": -2.28, "optB88-vdW": -2.01, "RPBE": -0.78}]}]}